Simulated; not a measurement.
{"formula": "VSe2", "space_group": "P2_1/m", "property": "band gap", "method": {"name": "HSE06, without phonons or spin–orbit coupling", "program": "dft", "known_error": "In our tests HSE06 left no gap in two magnets that are measured to have one of about 1 eV or more."}, "notes": ["The calculation keeps the crystal's symmetry, so it could miss a gap that needs orbitals or charges to order, or atoms to pair.", "The remaining notes are on the crystal's structure and ground state.", "Without a U, r²SCAN+rVV10 can turn an insulating sulfide or selenide with moments into a metal, as r²SCAN did GaV₄S₈ in our tests, though most such metals had no gap in HSE06 either.", "r²SCAN+rVV10 can give a metal moments that are too large, or that the real one lacks, and can choose the wrong order."], "caution": "The crystal's structure or ground state is in some doubt; see the notes after the results.", "structure": {"cell": {"a": 5.942, "b": 3.378, "c": 12.575, "beta": 99.25}, "sites": [["V", "2e", 0.2365, 0.25, 0.0019], ["V", "2e", 0.7629, 0.25, 0.502], ["Se", "2e", 0.1281, 0.25, 0.6262], ["Se", "2e", 0.3772, 0.25, 0.3792], ["Se", "2e", 0.5412, 0.25, 0.88], ["Se", "2e", 0.9582, 0.25, 0.127]], "relaxed_in": "r²SCAN+rVV10", "starting_structure": "a calculated one from the Open Quantum Materials Database"}, "values": {"band_gap_eV": 0.0}, "ground_state": {"method": "r²SCAN+rVV10", "program": "dft", "energy_above_hull_meV_per_atom": 12, "band_gap_eV": 0.0, "magnetic_order": "ferromagnetic", "kind_of_order_is_decided_in_this_method": false}, "notes_on_the_results": {"notes": ["Neither spin has a gap at the Fermi level in HSE06.", "The remaining notes are on the crystal's structure and ground state.", "The crystal's relaxation began in space group P6_3/mmc with 6 atoms in the primitive cell, and didn't keep that symmetry.", "Another structure of this formula, one built by analogy with a form of TaSe₂, in space group R3m, lies 6 meV per atom below the crystal.", "The magnetic order is undecided, since an order that lay near or below parallel spins in rougher runs has no final run on this structure."]}, "run_times": {"this_property": ["HSE06 single point with band energies, 2 runs (12 atoms, 70 k-points, bands at 11 k-points, spin-polarised): 2.1 to 2.5 min each on 16 vCPUs (AMD EPYC).", "PBEsol+U single point, 6 runs (12 atoms, 15 k-points, spin-polarised): 8 to 71 s each on 4 vCPUs (AMD EPYC), summing to 3.2 min.", "PBEsol+U search for the lowest filling of the orbitals (12 atoms, 15 k-points, spin-polarised, light settings): 90 s on 4 vCPUs (AMD EPYC).", "Together these used 92 vCPU-minutes."]}}